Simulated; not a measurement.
{"formula": "FeSn3", "space_group": "Cmce", "property": "plasma frequency and Fermi velocity", "method": {"name": "r²SCAN", "program": "The DFT code and BoltzTraP2 26.3.1", "known_error": "In our tests on 28 metals, its plasma frequencies missed the measured ones by 13% in the median and were mostly too high, most of all in the magnets Fe and FeSn, at 1.7 and 2.6 times the measured."}, "notes": ["BoltzTraP2 interpolated the bands from 4986 irreducible k-points. The sums over the Fermi surface are at 300 K, without spin–orbit coupling. The plasma frequency is Drude's, unscreened. All electrons are taken to have one mean free path λ, which isn't calculated. Correlations that make electrons heavier are left out.", "These are the figures of the magnetic order that is given, and can change much with that order.", "The remaining notes are on the crystal's structure and ground state.", "r²SCAN puts the magnetic metals Cr, Fe and Co too low in energy beside many of their compounds, so one that has been made can seem unstable, most of all where that element is among its competing phases. r²SCAN puts grey tin, the reference for Sn, about 0.1 eV per atom too far below white tin, the metal (against the real difference in Mehl et al., arXiv:2010.07168). So a metal's formation energy can be about 0.1 eV too high for each Sn atom, as our fit to measured intermetallics also finds, with a wide scatter. That changes its energy above the hull only where elemental Sn is a competing phase.", "r²SCAN can give a metal moments that are too large, or that the real one lacks, and can choose the wrong order."], "caution": "The crystal's structure or ground state is in some doubt; see the notes after the results.", "values": {"plasma_frequency_eV": 4.09, "rms_fermi_velocity_1e5_m_per_s": 6.05, "resistivity_times_mean_free_path_1e-16_ohm_m2": 21.7, "lowest_plasma_frequency_eV": 3.86, "highest_plasma_frequency_eV": 4.25, "resistivity_times_mean_free_path_along_best_axis_1e-16_ohm_m2": 19.6, "resistivity_times_mean_free_path_along_worst_axis_1e-16_ohm_m2": 23.6, "spin_polarisation_of_current_percent": 74}, "structure": {"cell": {"a": 17.65, "b": 6.434, "c": 6.437}, "sites": [["Fe", "8d", 0.0721, 0, 0], ["Sn", "8f", 0, 0.1571, 0.343], ["Sn", "16g", 0.1646, 0.238, 0.7358]], "relaxed_in": "r²SCAN", "starting_structure": "a calculated one from the Open Quantum Materials Database"}, "ground_state": {"method": "r²SCAN", "program": "dft", "energy_above_hull_meV_per_atom": 160, "magnetic_order": "ferromagnetic"}, "notes_on_the_results": {"notes": ["The plasma frequency is 4.25 eV along a, 4.15 along c and 3.86 along b, with a root mean square of 4.09.", "The resistivity times λ is 19.6 × 10⁻¹⁶ Ω m² along a, 22.3 along c and 23.6 along b, with a harmonic mean of 21.7.", "The mean plasma frequency is 3.81 eV for the majority spin and 1.48 eV for the minority spin, which add in squares. In these sums the two spins have 0.18 and 0.22 states per eV and atom, with root-mean-square velocities of 8.34 and 2.98 × 10⁵ m/s. With one relaxation time, the current's spin polarisation is 74%, in favour of the majority spin.", "The remaining notes are on the crystal's structure and ground state.", "The crystal's relaxation moved far from the starting structure."]}, "run_times": {"this_property": ["r²SCAN single point with band energies, 24 runs (16 atoms, 288 k-points, spin-polarised): from 41 s (bands at 42 k-points) to 2.5 min (bands at 499 k-points) on 16 vCPUs (AMD EPYC), summing to 37 min.", "BoltzTraP2, band interpolation and Boltzmann transport, 5 runs (16 atoms): from 6 s (16 bands, 42 irreducible k-points) to 30 s (18 bands, 1,782 irreducible k-points) on 4 vCPUs (Intel Xeon), summing to 74 s.", "BoltzTraP2, band interpolation and Boltzmann transport (16 atoms, 18 bands, 4,986 irreducible k-points): 99 s on 32 vCPUs (AMD EPYC).", "Together these used 11 vCPU-hours."]}}